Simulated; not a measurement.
{"step": "cyclo[C(CHCH2)CHCHCHCH]* → cyclo[C(CHCH)CHCHCHCH]* + H*", "face": "Ir(111)", "about": "Part of a network of reactions for the thermal atomic layer deposition of Ir on itself. The slab was cut from the crystal at rev-vdW-DF2's lattice (a = 3.859 Å), and is 11.1 Å thick, with its lowest 67% of atoms held. In rev-vdW-DF2's tests of this slab with Cl, CO and an adatom, a finer k-mesh than the energies' moved an energy of adsorption by up to 0.02 eV (1.0%), a wider cell (where the site was the same) by 0.05 eV (2.3%), and more held layers by 0.06 eV (2.9%), where the percentages are of those energies' mean size.", "method": "Plane-wave PAW DFT in our DFT code. rev-vdW-DF2 made the structures and vibrations, from starts that learned potentials proposed, and r²SCAN+rVV10, optB88-vdW and RPBE are single points on those structures. optB88-vdW is close kin to rev-vdW-DF2, so their agreement shows little, and RPBE has no dispersion, so it binds large fragments too weakly. A star marks what is adsorbed. Each fragment is alone in its cell on a clean face, where a film that grows is crowded and rough. Energies are electronic, with no zero-point energy unless they say so. The slab is Ir96, with its lowest 64 atoms held, in a cell of 1.03 nm² by 27.5 Å, with a dipole correction. Its k-mesh is 2×2 shifted for structures and 3×3 shifted for energies, which are extrapolated from a Gaussian smearing of 0.2 eV. Each energy had a search for lower electronic states. rev-vdW-DF2's also tested for a magnet, and the other methods have spin only where it found one. Wavenumbers are with the slab held still, so by the reduced mass the stretch of a bond to one of its atoms is too low, by up to about half where that atom is much the lighter. Reactants and products are each at their lowest found, and apart, from runs that aren't among those timed here. Atoms count as bonded within 1.22 times the sum of their covalent radii plus 0.1 Å, and hollows of different stacking aren't told apart.", "search": "The learned potential PET-MAD began 18 scans and 40 guesses with the bonds half made, and refined the lowest, which it also tried at 24 other places. Another learned potential climbed from 32 copies of the lowest tops. DFT tried 1 of the lowest paths, and a lower one may exist. Moves between sites and conformers are taken to be faster than the step. One calculator jumped between all these structures, which is the likely cause of any warning on its trajectory's energy.", "known_errors": ["Against 15 barriers of small molecules on Ru, Rh, Ir and NiAl, derived from measurements (three are those of functionals that match molecular beams, one of them RPBE), the mean absolute error was 0.41 eV (46% of the mean size) in rev-vdW-DF2, 0.50 (55%) in r²SCAN+rVV10, 0.35 (39%) in optB88-vdW and 0.16 (18%) in RPBE. On average rev-vdW-DF2 put the 7 from the gas 0.56 eV (77%) too low, the 5 splittings on the surface 0.29 eV (31%) too low and the 3 recombinations 0.28 eV (22%) too high. In rev-vdW-DF2, 29 differences between them of over 0.2 eV (0.87 on average) were 58% off, and 86% had the right sign. So rev-vdW-DF2 missed our pass mark (0.2 eV and 25%, with differences under 50% off and 85% right in sign). RPBE met it. Trends between faces are barely tested. No measured case had a halogen, a precursor or a large ligand, or was on Mo or a silicide.", "A random 162 steps were searched again on PET-MAD alone, about three times as hard and from another seed. In rev-vdW-DF2 its top was over 0.1 eV lower (about 14% of a typical barrier) in 24, and that much higher in 11. Only 10 of the lower ones were converged saddles that lead to the products, and those were at most 0.5 eV lower.", "As a test of the program alone, VASP made r²SCAN+rVV10 single points on the same structures for 1099 steps of smaller fragments without spin. Its barriers differed from our DFT code's by a mean 0.004 eV (0.6% of their mean size), and by at most 0.03."], "outcome": "The top is a saddle that was converged on DFT's forces, with a negative curvature along its mode. DFT relaxations from its two sides gave the structures before and after it. Those could stop at 0.05 eV/Å, so either may be a shelf and no true minimum.", "top_above_the_reactants_eV": {"rev-vdW-DF2": 0.71, "r²SCAN+rVV10": 0.63, "optB88-vdW": 0.82, "RPBE": 0.77, "range": "0.19 eV, 26% of their mean size (0.19 eV without RPBE)"}, "reaction_energy_eV": {"rev-vdW-DF2": 0.07, "r²SCAN+rVV10": -0.05, "optB88-vdW": 0.15, "RPBE": 0.12, "range": "0.20 eV, of values near zero (0.20 eV without RPBE)", "signs": "differ"}, "rates": {"about": "By transition-state theory, at kT/h over the highest in free energy of the top and the two sides, with no tunnelling, diffusion or count of equivalent paths. Where two fragments meet, a constant is per site, and is to be multiplied by both coverages. The adsorbate's atoms vibrate harmonically on a rigid slab, with imaginary modes and those under 50 cm⁻¹ raised to that, which understates the entropy of what is loosely bound.", "°C": [200, 300, 400], "forward": {"rev-vdW-DF2_zero_point_change_to_the_top_eV": -0.14, "rev-vdW-DF2_prefactor_over_the_top_at_300_°C_per_s": "8.9e+12", "log10_rate_constant_per_s": {"rev-vdW-DF2": [6.8, 8.0, 8.8], "r²SCAN+rVV10": [7.7, 8.7, 9.4], "optB88-vdW": [5.6, 7.0, 7.9], "RPBE": [6.1, 7.4, 8.3], "range": [2.1, 1.7, 1.5], "range_without_RPBE": [2.1, 1.7, 1.5]}}, "backward": {"rev-vdW-DF2_zero_point_change_to_the_top_eV": -0.02, "rev-vdW-DF2_prefactor_over_the_top_at_300_°C_per_s": "5.9e+12", "log10_rate_constant_per_s": {"rev-vdW-DF2": [6.1, 7.3, 8.1], "r²SCAN+rVV10": [5.7, 6.9, 7.8], "optB88-vdW": [5.7, 7.0, 7.9], "RPBE": [5.9, 7.1, 8.0], "range": [0.4, 0.4, 0.3], "range_without_RPBE": [0.4, 0.4, 0.3]}}}, "in_rev-vdW-DF2": {"apart": {"cyclo[C(CHCH2)CHCHCHCH]*": "C to 1 Ir (×7)", "cyclo[C(CHCH)CHCHCHCH]*": "C to 2 Ir; C to 1 Ir (×6)", "H*": "H to 1 Ir"}, "along_the_path": {"before": {"eV_against_the_top_on_the_structures_mesh": -0.52, "parting_C1–H2_Å": 1.09, "bonded": "C to 1 Ir (×7)"}, "top": {"eV_against_the_top_on_the_structures_mesh": 0.0, "parting_C1–H2_Å": 1.47, "bonded": "C to 2 Ir; H to 1 Ir; C to 1 Ir (×6)"}, "after": {"eV_against_the_top_on_the_structures_mesh": -0.46, "parting_C1–H2_Å": 2.7, "bonded": "C to 2 Ir; H to 2 Ir; C to 1 Ir (×6)"}}, "at_the_top": {"bonds_to_the_slab_Å": {"C1–Ir(s)": [2.1, 2.22], "H2–Ir(s)": [1.68], "C4–Ir(s)": [2.15], "C6–Ir(s)": [2.38], "C7–Ir(s)": [2.13], "C9–Ir(s)": [2.21], "C11–Ir(s)": [2.23], "C13–Ir(s)": [2.16]}, "own_bonds_Å": {"C1–C4": 1.45, "C4–C6": 1.46, "C6–C7": 1.49, "C7–C9": 1.49, "C9–C11": 1.44, "C6–C13": 1.44, "C11–C13": 1.49}, "bader_charge_e": -0.27, "bader_charges_e": {"C1": -0.22, "C4": -0.06, "C6": -0.05, "C7": -0.09, "C9": -0.08, "C11": -0.08, "C13": -0.09}, "work_function_eV": {"clean": 5.75, "with_it": 4.31}, "d_band_centre_of_the_bonded_atoms_when_clean_eV": -2.13, "largest_move_of_a_slab_atom_Å": 0.22, "wavenumbers_cm-1": "790i 132 161 190 295 345 377 405 468 477 542 555 589 629 693 752 807 818 833 841 883 904 940 945 951 1036 1056 1117 1186 1207 1245 1274 1317 1350 1404 1869 2958 3018 3030 3077 3090 3100", "structure_Å": "C1 0.00 0.00 1.75; H2 1.37 0.52 1.85; H3 0.07 -0.96 2.28; C4 -1.09 0.85 2.18; H5 -1.82 0.40 2.87; C6 -1.12 2.31 2.10; C7 -2.42 3.03 2.10; H8 -3.24 2.63 2.70; C9 -2.07 4.48 2.22; H10 -2.76 5.20 2.68; C11 -0.65 4.62 2.23; H12 -0.11 5.46 2.69; C13 -0.04 3.26 2.15; H14 0.93 3.04 2.60; Ir(s) -1.47 0.35 0.12; Ir(s) 1.34 0.39 0.18; Ir(s) -0.03 2.79 0.04; Ir(s) -2.85 2.76 0.03; Ir(s) -1.43 5.13 0.21"}}, "run_times": ["a search for a fragment's poses with the learned potential PET-MAD (110 atoms): 848 s on 16 vCPUs (AMD EPYC).", "a search for a step's saddles with the learned potential PET-MAD (110 atoms): 1,245 s on 16 vCPUs (AMD EPYC).", "rev-vdW-DF2 search for a saddle and its ends in our DFT code, with the learned potential PET-MAD choosing the steps (110 atoms): 922 s on 16 vCPUs (AMD EPYC).", "rev-vdW-DF2 relaxation of a slab in our DFT code (96 atoms): 58 s on 16 vCPUs (AMD EPYC).", "rev-vdW-DF2 single point on a slab in our DFT code, with a search for lower electronic states, 3 runs (96 to 110 atoms): 30 to 733 s each on 16 vCPUs (AMD EPYC).", "r²SCAN+rVV10 single point on a slab in our DFT code, with a search for lower electronic states, 2 runs (96 to 110 atoms): 206 to 370 s each on 16 vCPUs (AMD EPYC).", "optB88-vdW single point on a slab in our DFT code, with a search for lower electronic states, 2 runs (96 to 110 atoms): 52 to 129 s each on 16 vCPUs (AMD EPYC).", "RPBE single point on a slab in our DFT code, with a search for lower electronic states, 2 runs (96 to 110 atoms): 39 to 92 s each on 16 vCPUs (AMD EPYC).", "searches for saddles and their ends with a learned potential, and not DFT (110 atoms): 27 s on one shared H100.", "rev-vdW-DF2 force constants of an adsorbate by finite differences in our DFT code, 3 runs (110 atoms): 756 to 888 s each on 16 vCPUs (AMD EPYC)."]}